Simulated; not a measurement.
{"material": "amorphous B₀.₈Si₀.₂O₁.₆ on SiGe", "family": "amorphous insulators on silicon, germanium and other cubic channels", "design": {"channel": "SiGe", "host": "B", "guest": "Si", "share": 0.2, "nitrogen": 0}, "what": "one periodic stack of amorphous B₀.₈Si₀.₂O₁.₆ and SiGe(001), with two interfaces", "formula": "B44Ge44O104Si55", "method": "A stack is periodic, with two abrupt interfaces on SiGe(001), and has no native oxide, interlayer, hydrogen or fixed charge. The insulator has just enough extra anions to take the electrons of the faces' cut bonds. The channel is an unstrained, ordered cell of eight atoms, and not a random alloy. The insulator was melted and quenched between the faces by the learned potential PET-MAD, with every mass set to 25 u, under restraints that keep the channel whole, its back bonds free of anions, the anions apart and the film unpolarised. Then r²SCAN relaxed it for up to about eight steps at one k-point, with the channel's inner planes held, and lined up the two sides by the potentials at their atoms. The insulator's edges are medians over 6 cells of the glass alone, which PET-MAD quenched and r²SCAN relaxed. They are from PBE0 with 1/ε∞ of exact exchange, in one snapshot of PET-MAD's zero-point and 300 K vibrations. The channel's edges are HSE06's at r²SCAN's lattice, with the valence edge raised as spin–orbit coupling raises r²SCAN's. The code is our DFT code, but for the channel's lattice and spin–orbit shift and the glass's ε∞, which are VASP's.", "check_against_measurements": {"summary": "This method failed its check, against internal photoemission from one group on 12 channels and photoemission from seven groups on silicon. Between channels, a change in the insulator's conduction edge over the channel's valence edge was 0.68 eV off (root mean square), where 0.5 was allowed and predicting no change gives 0.70. A change of insulator was 0.69 eV off for electrons, against 0.64, and 0.87 for holes, against 0.92. Without silica, both were about twice as far off as predicting no change. Against internal photoemission, the conduction edges of insulators other than silica lay 0.5 eV too low on silicon, on average, and 0.5 eV too high on germanium. Barriers for holes were 0.7 eV too high on average, and Al₂O₃'s and HfO₂'s on silicon 0.9 to 2.3 eV too high. Nine of the alloy channels weren't compared, SiGe among them. The channel's gap, which the barrier for electrons subtracts, is unchecked, as are the density, the permittivity and the bonds.", "properties": {}}, "caveats": ["The potential feels no long-range field, and it sets where the ions near the interface end up, and so the interface's dipole. Melting eight pairs again in r²SCAN moved their mean barriers by up to 0.7 eV, and the standard errors leave that out.", "A stack has a gap if r²SCAN gives it over 0.3 eV at its one k-point. The others are averaged in, and the mean is unsound if they are the majority.", "By our own rule, a cell is partly crystallised if its cations' strongest Bragg peak is over half a perfect crystal's. Glassy ones have 0.15 to 0.4 of it, and some lie between.", "The hybrid's gaps of these glasses can miss those of real films by about 2 eV either way. Silica's is 9.9 eV against a measured 8.9 (Afanas'ev and Stesmans, 2000)."], "this_stack": {"electron_barrier_ev": 2.934, "hole_barrier_ev": 6.569, "r2scan_gap_at_one_k_point_ev": 0.973}, "mean_of_all_stacks": {"electron_barrier_ev": 3.948, "hole_barrier_ev": 5.555, "percent_with_a_gap": 70.0}, "partly_crystallised": false, "strongest_bragg_peak_of_the_cations": 0.126, "mean_atom_of_the_channel_faces": {"bonds_to_insulator_anions": 2.062, "bonds_to_insulator_cations": 0.0, "bonds_along_the_face": 0.0, "share_with_under_four_bonds": 0.0}, "largest_force_left_ev_angstrom": 0.138, "quench_ps": 13.8, "structure_from_learned_potential": {"lattice_angstrom": [[11.106, 0.0, 0.0], [0.0, 11.106, 0.0], [0.0, 0.0, 32.488]], "sites_fractional": [["Si", 0.9744, 0.9642, 0.4308], ["Ge", 0.2614, 0.2627, 0.4302], ["Si", 0.0518, 0.5129, 0.4265], ["Ge", 0.2502, 0.7324, 0.4137], ["Si", 0.554, 0.0113, 0.4348], ["Ge", 0.733, 0.2447, 0.4238], ["Si", 0.5479, 0.5085, 0.4289], ["Ge", 0.7535, 0.7417, 0.4315], ["Si", 0.125, 0.363, 0.382], ["Ge", 0.3946, 0.1192, 0.3922], ["Si", 0.1212, 0.8813, 0.3838], ["Ge", 0.3971, 0.6042, 0.3831], ["Si", 0.6223, 0.3737, 0.3792], ["Ge", 0.8876, 0.1227, 0.3886], ["Si", 0.6319, 0.8697, 0.3867], ["Ge", 0.8856, 0.6148, 0.3898], ["Si", 0.9993, 0.2455, 0.3416], ["Ge", 0.2525, 0.0082, 0.3447], ["Si", 0.0013, 0.7476, 0.3435], ["Ge", 0.2496, 0.4958, 0.3414], ["Si", 0.4985, 0.2451, 0.3419], ["Ge", 0.7507, 0.0026, 0.3439], ["Si", 0.5061, 0.75, 0.3429], ["Ge", 0.7536, 0.5032, 0.3424], ["Si", 0.1223, 0.125, 0.2991], ["Ge", 0.3778, 0.375, 0.2991], ["Si", 0.1223, 0.625, 0.2991], ["Ge", 0.3778, 0.875, 0.2991], ["Si", 0.6223, 0.125, 0.2991], ["Ge", 0.8778, 0.375, 0.2991], ["Si", 0.6223, 0.625, 0.2991], ["Ge", 0.8778, 0.875, 0.2991], ["Si", 0.0027, 0.0, 0.2564], ["Ge", 0.2472, 0.25, 0.2564], ["Si", 0.0027, 0.5, 0.2564], ["Ge", 0.2472, 0.75, 0.2564], ["Si", 0.5027, 0.0, 0.2564], ["Ge", 0.7472, 0.25, 0.2564], ["Si", 0.5027, 0.5, 0.2564], ["Ge", 0.7472, 0.75, 0.2564], ["Si", 0.1223, 0.375, 0.2137], ["Ge", 0.3778, 0.125, 0.2137], ["Si", 0.1223, 0.875, 0.2137], ["Ge", 0.3778, 0.625, 0.2137], ["Si", 0.6223, 0.375, 0.2137], ["Ge", 0.8778, 0.125, 0.2137], ["Si", 0.6223, 0.875, 0.2137], ["Ge", 0.8778, 0.625, 0.2137], ["Si", 0.0027, 0.25, 0.1709], ["Ge", 0.2472, 0.0, 0.1709], ["Si", 0.0027, 0.75, 0.1709], ["Ge", 0.2472, 0.5, 0.1709], ["Si", 0.5027, 0.25, 0.1709], ["Ge", 0.7472, 0.0, 0.1709], ["Si", 0.5027, 0.75, 0.1709], ["Ge", 0.7472, 0.5, 0.1709], ["Si", 0.1223, 0.125, 0.1282], ["Ge", 0.3778, 0.375, 0.1282], ["Si", 0.1223, 0.625, 0.1282], ["Ge", 0.3778, 0.875, 0.1282], ["Si", 0.6223, 0.125, 0.1282], ["Ge", 0.8778, 0.375, 0.1282], ["Si", 0.6223, 0.625, 0.1282], ["Ge", 0.8778, 0.875, 0.1282], ["Si", 0.0066, 0.0036, 0.087], ["Ge", 0.2439, 0.2512, 0.0828], ["Si", 0.0048, 0.4968, 0.0863], ["Ge", 0.2499, 0.7477, 0.089], ["Si", 0.5073, 0.9988, 0.0848], ["Ge", 0.7498, 0.2439, 0.0841], ["Si", 0.5022, 0.4988, 0.085], ["Ge", 0.7451, 0.7472, 0.0863], ["Si", 0.1151, 0.3786, 0.0389], ["Ge", 0.379, 0.1218, 0.0434], ["Si", 0.1256, 0.8716, 0.049], ["Ge", 0.3751, 0.6291, 0.0455], ["Si", 0.617, 0.3669, 0.0429], ["Ge", 0.8959, 0.1285, 0.0416], ["Si", 0.6282, 0.8707, 0.0418], ["Ge", 0.8778, 0.6214, 0.0469], ["Si", 0.9748, 0.2803, 0.9934], ["Ge", 0.2704, 0.9673, 0.0053], ["Si", 0.0015, 0.7516, 0.0094], ["Ge", 0.2119, 0.5451, 0.0028], ["Si", 0.4895, 0.249, 0.9997], ["Ge", 0.7978, 0.965, 0.0058], ["Si", 0.4816, 0.7653, 0.0024], ["Ge", 0.7631, 0.482, 0.0054], ["O", 0.9752, 0.5972, 0.691], ["O", 0.4321, 0.3423, 0.6296], ["O", 0.3423, 0.4566, 0.5765], ["O", 0.242, 0.2045, 0.4823], ["B", 0.6955, 0.5601, 0.7479], ["B", 0.24, 0.2256, 0.8508], ["Si", 0.1512, 0.9472, 0.9166], ["O", 0.5429, 0.1492, 0.7203], ["B", 0.6292, 0.072, 0.9528], ["O", 0.1475, 0.4011, 0.5523], ["O", 0.5285, 0.9862, 0.5527], ["Si", 0.0969, 0.811, 0.7667], ["O", 0.7972, 0.5077, 0.8289], ["O", 0.3862, 0.3344, 0.9784], ["O", 0.1535, 0.8809, 0.5984], ["B", 0.647, 0.3749, 0.4906], ["O", 0.5003, 0.6149, 0.8389], ["O", 0.8211, 0.7653, 0.6842], ["B", 0.6721, 0.086, 0.8512], ["O", 0.3513, 0.9614, 0.6081], ["O", 0.9089, 0.8535, 0.9898], ["O", 0.275, 0.9939, 0.4756], ["Si", 0.8912, 0.688, 0.7172], ["B", 0.0295, 0.731, 0.9041], ["O", 0.9384, 0.4303, 0.6351], ["B", 0.9984, 0.0292, 0.786], ["O", 0.5904, 0.6217, 0.7528], ["B", 0.7653, 0.7869, 0.5209], ["O", 0.1229, 0.7051, 0.7993], ["O", 0.7303, 0.2352, 0.7437], ["B", 0.2531, 0.4634, 0.547], ["O", 0.34, 0.8519, 0.5372], ["O", 0.7476, 0.0592, 0.9643], ["O", 0.0284, 0.2356, 0.95], ["O", 0.509, 0.4801, 0.9486], ["Si", 0.9864, 0.5677, 0.6418], ["O", 0.6745, 0.5609, 0.6611], ["O", 0.0455, 0.2365, 0.5796], ["O", 0.4714, 0.7828, 0.7753], ["O", 0.764, 0.1499, 0.8342], ["Si", 0.2645, 0.8563, 0.4945], ["O", 0.2348, 0.2931, 0.6079], ["B", 0.7653, 0.346, 0.7586], ["O", 0.9237, 0.2166, 0.8762], ["B", 0.2312, 0.8045, 0.6927], ["O", 0.8324, 0.7423, 0.5534], ["O", 0.0938, 0.4564, 0.4717], ["O", 0.2348, 0.9141, 0.6676], ["O", 0.7667, 0.7227, 0.4862], ["O", 0.5116, 0.1465, 0.6413], ["O", 0.1935, 0.2827, 0.8171], ["O", 0.1572, 0.3634, 0.7519], ["B", 0.5597, 0.7403, 0.7495], ["O", 0.4866, 0.9448, 0.6879], ["O", 0.6924, 0.95, 0.6717], ["B", 0.8847, 0.1524, 0.8423], ["O", 0.383, 0.8633, 0.9883], ["O", 0.1161, 0.06, 0.7059], ["O", 0.7197, 0.8287, 0.9201], ["B", 0.7927, 0.7431, 0.9023], ["O", 0.5573, 0.2573, 0.7826], ["O", 0.2086, 0.0065, 0.9578], ["O", 0.3108, 0.0902, 0.5399], ["O", 0.1218, 0.8391, 0.5045], ["O", 0.3554, 0.1826, 0.8521], ["O", 0.2479, 0.9523, 0.8799], ["B", 0.6367, 0.3736, 0.5719], ["B", 0.2369, 0.3188, 0.7794], ["O", 0.899, 0.6965, 0.8288], ["O", 0.5281, 0.6901, 0.9627], ["B", 0.0156, 0.1693, 0.6133], ["O", 0.9749, 0.7802, 0.7428], ["O", 0.0686, 0.3573, 0.6882], ["O", 0.0169, 0.9733, 0.5488], ["O", 0.2987, 0.411, 0.4505], ["B", 0.4564, 0.3207, 0.7906], ["B", 0.5791, 0.579, 0.9566], ["O", 0.847, 0.8653, 0.6137], ["O", 0.9696, 0.0912, 0.8204], ["O", 0.6583, 0.4889, 0.5873], ["B", 0.4376, 0.5224, 0.8193], ["O", 0.8686, 0.3614, 0.7813], ["Si", 0.3856, 0.9752, 0.5587], ["B", 0.8085, 0.6225, 0.8435], ["B", 0.8647, 0.7577, 0.5929], ["Si", 0.4666, 0.0889, 0.684], ["O", 0.9674, 0.2203, 0.6474], ["O", 0.6984, 0.8903, 0.5272], ["O", 0.2183, 0.5099, 0.7023], ["O", 0.097, 0.654, 0.9881], ["O", 0.4269, 0.9801, 0.8425], ["O", 0.9473, 0.0529, 0.7486], ["B", 0.3943, 0.4453, 0.9591], ["O", 0.7458, 0.331, 0.4704], ["O", 0.5505, 0.4322, 0.4726], ["O", 0.1702, 0.2205, 0.8857], ["B", 0.3333, 0.9084, 0.8541], ["B", 0.3359, 0.365, 0.6047], ["O", 0.2534, 0.7029, 0.6724], ["O", 0.9217, 0.6617, 0.6122], ["O", 0.0377, 0.0338, 0.9066], ["B", 0.5911, 0.9415, 0.5189], ["Si", 0.4096, 0.7049, 0.8122], ["O", 0.294, 0.5153, 0.9562], ["O", 0.6992, 0.9722, 0.8664], ["O", 0.5374, 0.9494, 0.4805], ["B", 0.5201, 0.2567, 0.6234], ["O", 0.6891, 0.4388, 0.749], ["O", 0.3197, 0.1047, 0.6905], ["B", 0.6089, 0.2138, 0.7476], ["O", 0.2057, 0.8211, 0.7327], ["B", 0.2219, 0.0355, 0.6892], ["O", 0.3298, 0.7921, 0.8409], ["B", 0.8918, 0.4552, 0.8075], ["Si", 0.8239, 0.8933, 0.6622], ["B", 0.6655, 0.524, 0.6257], ["O", 0.6193, 0.8133, 0.7228], ["O", 0.1043, 0.8113, 0.9235], ["O", 0.6386, 0.1266, 0.4445], ["O", 0.1294, 0.6358, 0.4277], ["O", 0.6278, 0.6253, 0.4336], ["B", 0.0694, 0.9675, 0.5861], ["O", 0.5612, 0.1659, 0.9672], ["Si", 0.0319, 0.6334, 0.8294], ["B", 0.2759, 0.0981, 0.4984], ["O", 0.2691, 0.5207, 0.5109], ["B", 0.2013, 0.588, 0.6707], ["O", 0.0117, 0.007, 0.4778], ["O", 0.0775, 0.6496, 0.8767], ["O", 0.9101, 0.7345, 0.9144], ["B", 0.1425, 0.3098, 0.5795], ["O", 0.6414, 0.3522, 0.5319], ["O", 0.5617, 0.1387, 0.8549], ["O", 0.1333, 0.5661, 0.6364], ["B", 0.2182, 0.4634, 0.4771], ["O", 0.4643, 0.4049, 0.8216], ["O", 0.7406, 0.6646, 0.8752], ["O", 0.5804, 0.9895, 0.9269], ["O", 0.0834, 0.9387, 0.7903], ["B", 0.0483, 0.937, 0.5098], ["O", 0.0466, 0.0509, 0.6155], ["O", 0.6156, 0.2802, 0.5987], ["O", 0.0078, 0.4956, 0.8144], ["B", 0.446, 0.0999, 0.8503], ["B", 0.9908, 0.3388, 0.6569], ["O", 0.8054, 0.6171, 0.7482], ["O", 0.6997, 0.5635, 0.9633], ["B", 0.6653, 0.9264, 0.9034], ["O", 0.3543, 0.3021, 0.7683], ["O", 0.9307, 0.9763, 0.6806], ["B", 0.9947, 0.0292, 0.7107], ["Si", 0.0406, 0.1797, 0.9035], ["O", 0.8669, 0.375, 0.9845], ["O", 0.3444, 0.5773, 0.7969], ["B", 0.15, 0.4103, 0.7136], ["B", 0.6004, 0.9001, 0.6942], ["O", 0.8685, 0.8704, 0.4356], ["B", 0.2478, 0.9152, 0.6219], ["O", 0.3169, 0.7621, 0.4627]]}, "structure_after_r2scan": {"lattice_angstrom": [[11.106, 0.0, 0.0], [0.0, 11.106, 0.0], [0.0, 0.0, 32.488]], "sites_fractional": [["Si", 0.9692, 0.968, 0.4259], ["Ge", 0.2499, 0.2707, 0.4256], ["Si", 0.0424, 0.5175, 0.4222], ["Ge", 0.2439, 0.7364, 0.4137], ["Si", 0.542, 0.0188, 0.4311], ["Ge", 0.7295, 0.2467, 0.422], ["Si", 0.5435, 0.5113, 0.4258], ["Ge", 0.7442, 0.7483, 0.4273], ["Si", 0.1177, 0.369, 0.3784], ["Ge", 0.3875, 0.127, 0.3912], ["Si", 0.1205, 0.8833, 0.3824], ["Ge", 0.3911, 0.6096, 0.3842], ["Si", 0.6204, 0.3748, 0.3779], ["Ge", 0.8844, 0.1289, 0.3873], ["Si", 0.6218, 0.8744, 0.385], ["Ge", 0.8775, 0.6191, 0.3888], ["Si", 0.9973, 0.2454, 0.3396], ["Ge", 0.2522, 0.0086, 0.3436], ["Si", 0.0003, 0.7471, 0.3427], ["Ge", 0.2509, 0.4982, 0.3405], ["Si", 0.4978, 0.2459, 0.3409], ["Ge", 0.7482, 0.0033, 0.3432], ["Si", 0.5025, 0.7489, 0.342], ["Ge", 0.7527, 0.5028, 0.3413], ["Si", 0.1223, 0.125, 0.2991], ["Ge", 0.3778, 0.375, 0.2991], ["Si", 0.1223, 0.625, 0.2991], ["Ge", 0.3778, 0.875, 0.2991], ["Si", 0.6223, 0.125, 0.2991], ["Ge", 0.8778, 0.375, 0.2991], ["Si", 0.6223, 0.625, 0.2991], ["Ge", 0.8778, 0.875, 0.2991], ["Si", 0.0027, 0.0, 0.2564], ["Ge", 0.2472, 0.25, 0.2564], ["Si", 0.0027, 0.5, 0.2564], ["Ge", 0.2472, 0.75, 0.2564], ["Si", 0.5027, 0.0, 0.2564], ["Ge", 0.7472, 0.25, 0.2564], ["Si", 0.5027, 0.5, 0.2564], ["Ge", 0.7472, 0.75, 0.2564], ["Si", 0.1223, 0.375, 0.2137], ["Ge", 0.3778, 0.125, 0.2137], ["Si", 0.1223, 0.875, 0.2137], ["Ge", 0.3778, 0.625, 0.2137], ["Si", 0.6223, 0.375, 0.2137], ["Ge", 0.8778, 0.125, 0.2137], ["Si", 0.6223, 0.875, 0.2137], ["Ge", 0.8778, 0.625, 0.2137], ["Si", 0.0027, 0.25, 0.1709], ["Ge", 0.2472, 0.0, 0.1709], ["Si", 0.0027, 0.75, 0.1709], ["Ge", 0.2472, 0.5, 0.1709], ["Si", 0.5027, 0.25, 0.1709], ["Ge", 0.7472, 0.0, 0.1709], ["Si", 0.5027, 0.75, 0.1709], ["Ge", 0.7472, 0.5, 0.1709], ["Si", 0.1223, 0.125, 0.1282], ["Ge", 0.3778, 0.375, 0.1282], ["Si", 0.1223, 0.625, 0.1282], ["Ge", 0.3778, 0.875, 0.1282], ["Si", 0.6223, 0.125, 0.1282], ["Ge", 0.8778, 0.375, 0.1282], ["Si", 0.6223, 0.625, 0.1282], ["Ge", 0.8778, 0.875, 0.1282], ["Si", 0.0056, 0.0048, 0.0866], ["Ge", 0.2431, 0.2526, 0.0828], ["Si", 0.003, 0.4983, 0.0862], ["Ge", 0.2495, 0.7479, 0.089], ["Si", 0.5059, 0.9999, 0.0844], ["Ge", 0.749, 0.2446, 0.084], ["Si", 0.4999, 0.5002, 0.0849], ["Ge", 0.7447, 0.7475, 0.086], ["Si", 0.1138, 0.3818, 0.0382], ["Ge", 0.3763, 0.1223, 0.0419], ["Si", 0.1238, 0.8705, 0.0488], ["Ge", 0.3731, 0.6301, 0.0438], ["Si", 0.6156, 0.3692, 0.043], ["Ge", 0.8928, 0.1282, 0.0401], ["Si", 0.6262, 0.8701, 0.0408], ["Ge", 0.8769, 0.6217, 0.0457], ["Si", 0.9719, 0.2846, 0.9941], ["Ge", 0.2672, 0.9645, 0.0048], ["Si", 0.0015, 0.7514, 0.0078], ["Ge", 0.2088, 0.5481, 0.0002], ["Si", 0.4913, 0.251, 0.9998], ["Ge", 0.7977, 0.9611, 0.0041], ["Si", 0.4779, 0.7682, 0.0009], ["Ge", 0.7607, 0.482, 0.0046], ["O", 0.953, 0.6263, 0.6877], ["O", 0.3907, 0.3693, 0.6297], ["O", 0.3094, 0.4822, 0.5745], ["O", 0.2164, 0.2133, 0.477], ["B", 0.6655, 0.5761, 0.7385], ["B", 0.2338, 0.2595, 0.8507], ["Si", 0.1456, 0.9572, 0.9142], ["O", 0.4925, 0.161, 0.7317], ["B", 0.6286, 0.0734, 0.952], ["O", 0.1139, 0.4322, 0.5493], ["O", 0.5001, 0.013, 0.5488], ["Si", 0.0652, 0.8316, 0.7637], ["O", 0.769, 0.514, 0.8201], ["O", 0.3902, 0.3335, 0.9759], ["O", 0.1262, 0.9089, 0.5966], ["B", 0.6306, 0.37, 0.4879], ["O", 0.4924, 0.671, 0.8333], ["O", 0.7949, 0.7929, 0.6799], ["B", 0.6645, 0.1166, 0.852], ["O", 0.324, 0.9895, 0.6063], ["O", 0.9081, 0.8492, 0.986], ["O", 0.2549, 0.0028, 0.4732], ["Si", 0.8624, 0.7131, 0.7126], ["B", 0.0114, 0.7492, 0.8949], ["O", 0.9286, 0.4567, 0.632], ["B", 0.9712, 0.052, 0.7833], ["O", 0.557, 0.6315, 0.7443], ["B", 0.7389, 0.8038, 0.5189], ["O", 0.0925, 0.7203, 0.7936], ["O", 0.6913, 0.2486, 0.7371], ["B", 0.224, 0.4865, 0.5433], ["O", 0.3178, 0.8696, 0.537], ["O", 0.7466, 0.0447, 0.9599], ["O", 0.0289, 0.2403, 0.9505], ["O", 0.5076, 0.4834, 0.9457], ["Si", 0.9717, 0.5955, 0.6392], ["O", 0.6801, 0.5738, 0.651], ["O", 0.0111, 0.2639, 0.5757], ["O", 0.4393, 0.7999, 0.7637], ["O", 0.7553, 0.1828, 0.8356], ["Si", 0.245, 0.867, 0.4935], ["O", 0.1969, 0.3217, 0.605], ["B", 0.7348, 0.3612, 0.7482], ["O", 0.9221, 0.236, 0.8764], ["B", 0.2074, 0.8307, 0.6908], ["O", 0.8073, 0.7549, 0.551], ["O", 0.0819, 0.455, 0.4666], ["O", 0.2055, 0.9398, 0.6656], ["O", 0.7509, 0.7515, 0.4826], ["O", 0.4805, 0.1866, 0.6516], ["O", 0.1862, 0.3196, 0.8174], ["O", 0.1498, 0.3839, 0.75], ["B", 0.5227, 0.7485, 0.7381], ["O", 0.4506, 0.9717, 0.6871], ["O", 0.6493, 0.9625, 0.6618], ["B", 0.8767, 0.1799, 0.8423], ["O", 0.3797, 0.8647, 0.9845], ["O", 0.0736, 0.0788, 0.7005], ["O", 0.69, 0.8325, 0.9086], ["B", 0.7768, 0.7546, 0.8954], ["O", 0.5467, 0.295, 0.7855], ["O", 0.1897, 0.9988, 0.9588], ["O", 0.2784, 0.1065, 0.5368], ["O", 0.1025, 0.8494, 0.5039], ["O", 0.3516, 0.222, 0.8503], ["O", 0.2553, 0.98, 0.882], ["B", 0.6035, 0.3694, 0.5677], ["B", 0.2304, 0.3578, 0.7802], ["O", 0.8672, 0.7035, 0.8209], ["O", 0.5267, 0.6919, 0.9617], ["B", 0.988, 0.1963, 0.61], ["O", 0.9426, 0.8054, 0.7394], ["O", 0.0507, 0.3863, 0.688], ["O", 0.9883, 0.9861, 0.5451], ["O", 0.2906, 0.4166, 0.4473], ["B", 0.4514, 0.3669, 0.7946], ["B", 0.5779, 0.5806, 0.9559], ["O", 0.8227, 0.8872, 0.6091], ["O", 0.9548, 0.1244, 0.816], ["O", 0.6433, 0.483, 0.5809], ["B", 0.4309, 0.5673, 0.8208], ["O", 0.8398, 0.3774, 0.7696], ["Si", 0.3586, 0.9971, 0.5562], ["B", 0.7858, 0.6238, 0.8388], ["B", 0.8443, 0.7786, 0.5894], ["Si", 0.4287, 0.1152, 0.6903], ["O", 0.9526, 0.2485, 0.6459], ["O", 0.6645, 0.8988, 0.529], ["O", 0.203, 0.5366, 0.7012], ["O", 0.0959, 0.6594, 0.983], ["O", 0.4152, 0.0192, 0.8369], ["O", 0.9132, 0.0693, 0.7465], ["B", 0.3946, 0.446, 0.9576], ["O", 0.7339, 0.3289, 0.47], ["O", 0.5401, 0.4338, 0.4693], ["O", 0.1647, 0.2435, 0.8846], ["B", 0.3238, 0.9464, 0.8501], ["B", 0.2984, 0.3932, 0.6032], ["O", 0.24, 0.7302, 0.6716], ["O", 0.9122, 0.6899, 0.6087], ["O", 0.0383, 0.0487, 0.9015], ["B", 0.5642, 0.9579, 0.5168], ["Si", 0.3875, 0.7425, 0.8064], ["O", 0.2923, 0.5129, 0.9539], ["O", 0.6907, 0.9997, 0.8635], ["O", 0.5182, 0.9629, 0.4776], ["B", 0.4782, 0.2827, 0.626], ["O", 0.6649, 0.4545, 0.7347], ["O", 0.2806, 0.1275, 0.6936], ["B", 0.575, 0.2337, 0.7503], ["O", 0.1739, 0.8475, 0.73], ["B", 0.1845, 0.0572, 0.6882], ["O", 0.3064, 0.8387, 0.8301], ["B", 0.8631, 0.4667, 0.7975], ["Si", 0.7878, 0.9179, 0.6564], ["B", 0.6607, 0.5272, 0.6175], ["O", 0.5742, 0.8098, 0.7065], ["O", 0.1015, 0.8193, 0.9099], ["O", 0.6381, 0.1244, 0.4405], ["O", 0.1224, 0.6386, 0.4259], ["O", 0.6263, 0.6254, 0.4326], ["B", 0.0389, 0.9901, 0.5826], ["O", 0.5733, 0.1709, 0.9689], ["Si", 0.0015, 0.6432, 0.8224], ["B", 0.2493, 0.1094, 0.4946], ["O", 0.2517, 0.5297, 0.5061], ["B", 0.1865, 0.6157, 0.6699], ["O", 0.9933, 0.0123, 0.4739], ["O", 0.0429, 0.6526, 0.8699], ["O", 0.8948, 0.7796, 0.9035], ["B", 0.1059, 0.3401, 0.576], ["O", 0.6108, 0.3382, 0.5286], ["O", 0.5544, 0.1698, 0.8561], ["O", 0.1188, 0.5956, 0.6355], ["B", 0.2056, 0.4668, 0.4725], ["O", 0.4699, 0.4533, 0.8241], ["O", 0.7366, 0.6527, 0.8753], ["O", 0.5696, 0.0042, 0.9235], ["O", 0.0514, 0.9575, 0.7879], ["B", 0.0267, 0.9462, 0.507], ["O", 0.0109, 0.0764, 0.6107], ["O", 0.5641, 0.2886, 0.5965], ["O", 0.9789, 0.5081, 0.8039], ["B", 0.4389, 0.1356, 0.8493], ["B", 0.9775, 0.3663, 0.6555], ["O", 0.7713, 0.639, 0.7408], ["O", 0.6985, 0.5653, 0.9623], ["B", 0.6505, 0.9431, 0.8985], ["O", 0.3498, 0.3597, 0.7712], ["O", 0.8791, 0.0143, 0.6769], ["B", 0.9524, 0.0528, 0.7073], ["Si", 0.0386, 0.1945, 0.9034], ["O", 0.8627, 0.375, 0.9821], ["O", 0.3265, 0.6073, 0.8003], ["B", 0.1359, 0.4359, 0.7128], ["B", 0.5592, 0.9142, 0.6853], ["O", 0.8671, 0.8699, 0.4273], ["B", 0.2203, 0.9434, 0.6197], ["O", 0.3017, 0.7695, 0.464]]}, "definitions": "The barrier for holes is the channel's valence edge less the insulator's, and that for electrons is the insulator's conduction edge less the channel's. By our own rule, the glass's valence edge passes over one filled level for every 20 anions, which in oxides usually puts it 0.2 to 0.7 eV under the highest, and with nitrogen can put it further. Its conduction edge passes over up to as many empty levels that are spread over fewer than ten atoms.", "run_times": ["r²SCAN and HSE06 on the channel's crystal in our DFT code (8 atoms): 40 s on 16 vCPUs (AMD EPYC).", "melt, quench and vibrations of the glass with PET-MAD, 6 runs (130 atoms): 3,027 to 3,882 s each on 4 vCPUs (AMD EPYC).", "r²SCAN relaxation of the glass in our DFT code, 6 runs (130 atoms): 197 to 810 s each on 16 vCPUs (AMD EPYC, Intel Xeon).", "levels of the glass in our DFT code, once with HSE06 and twice with dielectric-dependent PBE0, 6 runs (130 atoms): 247 to 446 s each on 16 vCPUs (AMD EPYC).", "melt and quench of the insulator on the channel with PET-MAD, 10 runs (247 atoms): 593 to 1,406 s each on 16 vCPUs (AMD EPYC, Intel Xeon).", "r²SCAN relaxation of the stack in our DFT code, 10 runs (247 atoms): 156 to 352 s each on 16 vCPUs (AMD EPYC, Intel Xeon)."]}